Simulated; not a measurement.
{"material": "anatase TiO₂ with 2 Zn for Ti and 4 Sb for Ti in 12 formula units, in the lowest arrangement found, stress-free", "wanted": "its permittivity, soft modes and gap, as a capacitor's dielectric", "series": ["anatase TiO₂ with n times 1 Zn for Ti and 2 Sb for Ti, in the lowest arrangement found, stress-free: the share changes", "anatase TiO₂ with 2 M for Ti and 4 Sb for Ti in 12 formula units, in the lowest arrangement found, stress-free: M changes", "anatase TiO₂ with 2 Zn for Ti and 4 M for Ti in 12 formula units, in the lowest arrangement found, stress-free: M changes", "anatase TiO₂ with 2 Zn for Ti in 12 formula units, made neutral, in the lowest arrangement found, stress-free: what makes it neutral changes"], "method": "Plane-wave PAW DFT in VASP 6.6.1 (a patched build, r10), at 0 K and without spin, in a neutral periodic cell, Ti₆Zn₂Sb₄O₂₄. It has a cutoff of 600 eV, mostly the GW potentials, a correction for Pulay stress, and 16 k-points, moved a quarter of a step off Γ. The learned potential PET-MAD relaxed all 626 distinct arrangements of the added and missing atoms. It then searched for distortions from 222 shaken starts, and PBEsol relaxed its lowest 6 minima and went on from the lowest. The arrangements had two searches, of which the second and longer favoured symmetric ones, and replaced the first only if PBEsol put it 3 meV per formula unit lower. As the cell repeats, its added Zn and Sb atoms form an endless network of sites under 4 Å apart. Each functional relaxed the atoms and the lattice itself, and went on downhill wherever a vibration at Γ was unstable, alone or with a strain, whose stiffness was taken from the learned potential. So only distortions with this cell's period were tried. Force constants are by central differences: along all 105 directions in PBEsol, and along the soft and polar ones (18 in r²SCAN+rVV10 and 22 in the LDA) in the others, with PBEsol's between the rest. Optical permittivities and Born charges are by perturbation theory, which VASP doesn't have for meta-GGAs. So each permittivity that is labelled r²SCAN+rVV10 has that functional's structure and forces, but PBEsol's optical part and Born charges on that structure. For fields of 1 MV/cm, the atoms are relaxed at fixed strain under the field's forces on their zero-field Born charges, with the symmetry that the field leaves. Gaps are on a finer mesh through Γ. A hybrid's is for the r²SCAN+rVV10 structure, as PBEsol's gap there plus the hybrid's change from it on a coarse mesh. The dielectric-dependent hybrid is PBE0 with its share of exact exchange set to 1 over PBEsol's mean optical permittivity there. In r²SCAN+rVV10 the force on an atom of Zn has a numerical ripple as it crosses the real-space grid. That was measured by sliding the whole crystal rigidly, at one k-point, and taken off the force constants, though some of it remains in the structure and in the values in a field. ", "definitions": "Permittivities are relative and at fixed strain, for one domain with classical ions at 0 K, and have no part from moving walls, hopping defects or carriers. a, b and c are the conventional axes of the ideal anatase structure, as this cell deforms them. Where it shears them, values along a, b and c are along the three perpendicular directions that lie nearest to them. A mean is a third of the trace. A numerical range is for every force constant being 0.1 eV/Å² stiffer or softer, and a permittivity is given as over a value where a direction that carries a dipole is too flat to resolve. The permittivity between two fields is the change in electric displacement over the change in field, each applied to the relaxed cell. An axis's soft mode is the lowest transverse vibration that gives at least a tenth of the ions' permittivity along it, or else the one that gives most. Where several give about a tenth, a slight change in the forces can change which that is. A negative frequency is an imaginary one. A polar distortion is one that allows a polarisation which the ions on their ideal sites wouldn't, and may be only a dopant's off-centring. Shifts are from the nearest ideal sites, less the anions' mean shift. Their polarisation has no part from the electrons, and includes that of the atoms that move around a dopant or vacancy, which isn't ferroelectricity. Space groups hold within 0.012 Å, and coordinations are Hoppe's effective ones. A cell's framework is the bonds of the cations on Ti's sites, up to 1.3 times each one's mean length. The cell counts as its phase while it keeps most of the ideal framework's bonds, gains few others, and keeps roughly its shape, so it may be tilted, distorted, or rebuilt around a dopant.", "known_errors": ["Against measurements, where the first method is judged by marks that were set beforehand. In these checks alone, a cell with any polar distortion counts as having a 1/ε of 0, since none of the measured crystals is ferroelectric.", "1/ε of rutile, anatase, SnO₂ and GeO₂ at room temperature, in r²SCAN+rVV10, PBEsol and the LDA: 7 values are off by a mean 27%, 31% and 21%, or with signs −23%, −31% and −19% (mark 20%). That misses.", "1/ε of rutile, titanates and BaZrO₃ under 50 K, in r²SCAN+rVV10, PBEsol and the LDA: 6 values are off by a mean 32%, 49% and 31%, or with signs −27%, −49% and −2.7% (mark 20%). That misses.", "1/ε between undoped oxides or their axes, in r²SCAN+rVV10, PBEsol and the LDA: 20 changes are off by 23%, 24% and 26% of their mean size (mark 50%); the sign is right in 20, 20 and 20 of 20 (mark 80%). That passes. Scored again afterwards, with each polar cell's own permittivity: 20 changes are off by 24%, 26% and 26% of their mean size; the sign is right in 20, 19 and 20 of 20.", "1/ε with doping or alloying, in rutile, perovskites and MgO, where Al in rutile has only a sign, in r²SCAN+rVV10, PBEsol and the LDA: 7 changes are off by 132%, 122% and 136% of their mean size (mark 50%); the sign is right in 8, 5 and 7 of 10 (mark 80%). That misses. Scored again afterwards, with each polar cell's own permittivity: 7 changes are off by 62%, 72% and 63% of their mean size; the sign is right in 8, 6 and 7 of 10.", "SrTiO₃'s permittivity between ±1 MV/cm at room temperature, from a fit that is probably extrapolated, and which of two directions in rutile a field lowers more, in r²SCAN+rVV10, PBEsol and the LDA: 1 value is off by 39%, 54% and 17%, or with signs 39%, 54% and 17% (mark 30%); the sign is right in 1, 1 and 1 of 1 (mark 100%). That misses.", "Undoped oxides' soft modes at room temperature, in r²SCAN+rVV10, PBEsol and the LDA: 11 values are off by a mean 17%, 27% and 15%, or with signs −14%, −27% and −9% (mark 15%). That misses.", "Undoped oxides' lattice constants at room temperature, in r²SCAN+rVV10, PBEsol and the LDA: 12 values are off by a mean 0.2%, 0.3% and 1.2%, or with signs −0.2%, −0.3% and −1.2% (mark 0.5%). That passes.", "Undoped oxides' optical permittivity, which for the first method is PBEsol's on its structure, in r²SCAN+rVV10, PBEsol and the LDA: 7 values are off by a mean 15%, 16% and 15%, or with signs 15%, 16% and 15% (mark 10%). That misses.", "Undoped oxides' gaps, mostly optical ones, in HSE06, the dielectric-dependent hybrid, r²SCAN+rVV10, PBEsol and the LDA: 18 values are off by a mean 8%, 6%, 29%, 42% and 40%, or with signs −2.6%, 3.0%, −29%, −42% and −40% (mark 10%); 11 changes are off by 38%, 20%, 38%, 48% and 43% of their mean size (mark 50%); the sign is right in 10, 11, 10, 9 and 10 of 11 (mark 80%). That passes.", "A ferroelectric cell's permittivity is that of one frozen domain. So a dopant or strain that makes it more polar can lower it here, and yet raise it at room temperature, by bringing the Curie point nearer. No such permittivity has a check against measurements.", "A finer k-mesh moved a soft mode's force constant by up to 0.1 eV/Å² in rutile, anatase and SrTiO₃, which is about 3% of a permittivity of 100, and 30% of one of 1,000. Equivalent axes can differ by as much. Four cases were repeated whole on finer meshes, which moved their gaps by under 1%.", "In the first 63 repeats in Quantum ESPRESSO, with other potentials, PBEsol's 1/ε differed by a median 3%. Soft crystals differed more: KTaO₃'s permittivity was about 330 here and 2,500 there, and BaO's 109 and 75.", "A doped cell is one arrangement, and not an average over them. So the arrangement, and the cell's shape, can decide the sign of a change, and of a trend with the share.", "The learned potential slightly favours polar forms. Of the first 135 cells that were searched again from another seed, two ended lower, by 1 and 4 meV per formula unit. "], "static_permittivity_along_a_b_c": {"r²SCAN+rVV10": [32.4, 19.8, 15.4], "PBEsol": [37.6, 21.5, 15.9], "LDA": [28.9, 19.6, 15.1]}, "mean_static_permittivity": {"r²SCAN+rVV10": 22.6, "PBEsol": 25.0, "LDA": 21.2}, "optical_permittivity_along_a_b_c": {"PBEsol on the r²SCAN+rVV10 structure": [5.21, 5.18, 5.07], "PBEsol": [5.22, 5.2, 5.12], "LDA": [5.21, 5.18, 5.07]}, "along a (the most polarisable axis in PBEsol)": {"static_permittivity's_numerical_range": {"r²SCAN+rVV10": [31.8, 33.1], "PBEsol": [36.7, 38.7], "LDA": [28.4, 29.4]}, "permittivity_between_fields_of_±1_MV_per_cm": {"r²SCAN+rVV10": 32.0, "PBEsol": 37.0, "LDA": 28.9}, "polarisation_gained_in_each_field_uC_per_cm2": {"r²SCAN+rVV10": [2.74, 2.76], "PBEsol": [3.17, 3.2], "LDA": [2.46, 2.47]}, "energy_stored_in_each_field_J_per_cm3": {"r²SCAN+rVV10": [1.36, 1.37], "PBEsol": [1.56, 1.58], "LDA": [1.23, 1.24]}}, "soft_mode_along_a_b_c_per_cm": {"r²SCAN+rVV10": [100, 263, 380], "PBEsol": [92, 106, 366], "LDA": [100, 258, 373]}, "its_share_of_the_ions'_permittivity": {"r²SCAN+rVV10": [0.14, 0.31, 0.2], "PBEsol": [0.15, 0.1, 0.19], "LDA": [0.13, 0.28, 0.12]}, "the_cell's_lowest_and_highest_optical_vibration_per_cm": {"PBEsol": [86, 826]}, "gap_eV": {"r²SCAN+rVV10": 3.26, "PBEsol": 2.79, "LDA": 2.85, "HSE06": 4.56, "dielectric-dependent hybrid": 4.76}, "dielectric-dependent_hybrid's_share_of_exact_exchange": 0.194, "space_group": {"r²SCAN+rVV10": "Cc, whose arrangement is itself polar", "PBEsol": "Cc, whose arrangement is itself polar", "LDA": "Cc, whose arrangement is itself polar"}, "a_b_c_A": {"r²SCAN+rVV10": [3.85, 3.841, 9.78], "PBEsol": [3.861, 3.846, 9.837], "LDA": [3.826, 3.812, 9.753]}, "angles_deg": {"r²SCAN+rVV10": [90.0, 90.0, 90.0], "PBEsol": [90.0, 90.0, 90.0], "LDA": [90.0, 90.0, 90.0]}, "volume_per_formula_unit_A3": {"r²SCAN+rVV10": 36.16, "PBEsol": 36.52, "LDA": 35.56}, "mean_polar_shift_of_Ti_along_a_b_c_A": {"r²SCAN+rVV10": [-0.002, 0.0, -0.015], "PBEsol": [-0.002, 0.0, -0.014], "LDA": [-0.002, 0.0, -0.016]}, "polarisation_of_the_ions'_shifts_by_formal_charges_uC_per_cm2": {"r²SCAN+rVV10": 2.1, "PBEsol": 2.0, "LDA": 2.1}, "what_explains_them_in_r²SCAN+rVV10": {"by_element": {"Zn": {"mean_bond_A": 2.077, "shortest_bond_A": 2.023, "coordination": 5.9, "largest_shift_A": 0.03, "mean_PBEsol_born_charge_along_a_b_c_e": [2.74, 2.74, 2.54]}, "Ti": {"mean_bond_A": 1.952, "shortest_bond_A": 1.826, "coordination": 5.7, "largest_shift_A": 0.1, "mean_PBEsol_born_charge_along_a_b_c_e": [5.54, 5.2, 5.12]}, "Sb": {"mean_bond_A": 1.966, "shortest_bond_A": 1.944, "coordination": 6.0, "largest_shift_A": 0.03, "mean_PBEsol_born_charge_along_a_b_c_e": [5.22, 5.46, 4.88]}, "O": {"largest_shift_A": 0.13, "mean_PBEsol_born_charge_along_a_b_c_e": [-2.48, -2.44, -2.31]}}, "framework's_bonds": {"ideal": 72, "lost": 0, "new": 0}, "valence_edge": {"over_the_mean_potential_at_the_oxygen_cores_eV": 122.37, "elements'_shares": {"O": 0.83, "Zn": 0.13}}, "conduction_edge": {"over_the_mean_potential_at_the_oxygen_cores_eV": 125.63, "elements'_shares": {"Ti": 0.89, "O": 0.1}}}, "changes": {"from": "anatase TiO₂, stress-free", "1000 over the mean static permittivity": {"r²SCAN+rVV10": 23.3, "PBEsol": 20.7, "LDA": 24.7, "methods_agree_on_the_sign": "yes"}, "the permittivity between fields of ±1 MV/cm along the most polarisable axis": {"r²SCAN+rVV10": -25.3, "PBEsol": -25.6, "LDA": -24.2, "methods_agree_on_the_sign": "yes"}, "the gap, in eV": {"r²SCAN+rVV10": 0.71, "PBEsol": 0.65, "LDA": 0.74, "HSE06": 0.87, "dielectric-dependent hybrid": 1.26, "methods_agree_on_the_sign": "yes"}}, "r²SCAN+rVV10_structure": {"cell_A": [[7.701, 0.0, 0.002], [1.926, 5.761, 4.89], [1.926, -5.761, 4.89]], "fractional_positions": {"Zn": "0.9998 0.3328 0.6702; 0.4998 0.0035 0.9995", "Ti": "0.9969 0.0123 0.9952; 0.0048 0.6569 0.3249; 0.4969 0.3285 0.6790; 0.5048 0.6582 0.3235; 0.3745 0.4139 0.0894; 0.8745 0.4227 0.0805", "Sb": "0.3742 0.0835 0.4131; 0.3766 0.7490 0.7508; 0.8766 0.0842 0.4156; 0.8742 0.7464 0.7502", "O": "0.1073 0.1185 0.4523; 0.1030 0.4602 0.1285; 0.3940 0.5411 0.8757; 0.2862 0.2789 0.6192; 0.4738 0.2253 0.8814; 0.6053 0.1206 0.4579; 0.3921 0.2218 0.2170; 0.3967 0.8724 0.5402; 0.2728 0.6235 0.2856; 0.2639 0.9505 0.9497; 0.4738 0.5495 0.5446; 0.6030 0.4619 0.1268; 0.1053 0.7913 0.7872; 0.4793 0.8735 0.2205; 0.8921 0.5503 0.8885; 0.7639 0.2830 0.6172; 0.9738 0.2147 0.8920; 0.8940 0.2090 0.2077; 0.8967 0.8735 0.5391; 0.7728 0.6189 0.2901; 0.7862 0.9525 0.9455; 0.9793 0.5538 0.5401; 0.6073 0.7857 0.7852; 0.9738 0.8779 0.2161"}}, "run_times": ["a search with the learned potential PET-MAD (36 atoms): 380 s on 16 vCPUs (AMD EPYC).", "a search with the learned potential PET-MAD (36 atoms): 439 s on 32 vCPUs (AMD EPYC).", "PBEsol relaxation in VASP, 7 runs (36 atoms): 447 to 894 s each on 32 vCPUs (AMD EPYC, Intel Xeon).", "PBEsol forces on displaced atoms in VASP, 11 runs (36 atoms): 1,073 to 3,095 s each on 32 vCPUs (AMD EPYC, Intel Xeon).", "r²SCAN+rVV10 relaxation in VASP, 2 runs (36 atoms): 1,029 to 1,831 s each on 32 vCPUs (AMD EPYC, Intel Xeon).", "PBEsol permittivity and Born charges by perturbation theory in VASP, 2 runs (36 atoms): 4,693 to 7,674 s each on 32 vCPUs (AMD EPYC).", "r²SCAN+rVV10 forces on displaced atoms in VASP, 7 runs (36 atoms): 911 to 1,797 s each on 32 vCPUs (AMD EPYC, Intel Xeon).", "r²SCAN+rVV10 forces on a crystal that slides across the grid in VASP, 2 runs (36 atoms): 934 to 1,811 s each on 16 vCPUs (Intel Xeon).", "r²SCAN+rVV10 relaxation under constant forces in VASP, 2 runs (36 atoms): 1,841 to 1,893 s each on 32 vCPUs (AMD EPYC).", "r²SCAN+rVV10 levels on a fine mesh in VASP (36 atoms): 933 s on 32 vCPUs (AMD EPYC).", "PBEsol relaxation under constant forces in VASP, 2 runs (36 atoms): 484 to 891 s each on 32 vCPUs (AMD EPYC, Intel Xeon).", "PBEsol levels on a fine mesh in VASP, 2 runs (36 atoms): 277 to 1,086 s each on 32 vCPUs (AMD EPYC, Intel Xeon).", "LDA relaxation in VASP (36 atoms): 574 s on 32 vCPUs (AMD EPYC).", "LDA forces on displaced atoms in VASP, 4 runs (36 atoms): 830 to 1,579 s each on 32 vCPUs (AMD EPYC, Intel Xeon).", "LDA permittivity and Born charges by perturbation theory in VASP (36 atoms): 2,888 s on 32 vCPUs (AMD EPYC).", "LDA relaxation under constant forces in VASP, 2 runs (36 atoms): 519 to 592 s each on 32 vCPUs (AMD EPYC).", "LDA levels on a fine mesh in VASP (36 atoms): 277 s on 32 vCPUs (Intel Xeon).", "HSE06 single point in VASP (36 atoms): 1,173 s on 32 vCPUs (AMD EPYC).", "dielectric-dependent hybrid single point in VASP (36 atoms): 850 s on 32 vCPUs (Intel Xeon)."]}